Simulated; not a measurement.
{"formula": "KLiSn2Cl6", "space_group": "P1", "property": "Bader charges", "method": {"name": "r²SCAN+rVV10, with Bader's analysis of the density", "program": "our DFT code", "known_error": "In our tests on over 100 crystals, our DFT code's and VASP's mean charges of an element differed by 0.01 e in the median, and by about 0.3 e at most, in perchlorates, where our DFT code's match a calculation with all the electrons."}, "notes": ["A Bader charge is not an oxidation state: in a salt it's usually smaller, and in an alloy it also counts how the atoms share the space.", "Our own script averages the atoms' charges, and gives any maximum of the density on a bond between two like atoms of a non-metal or metalloid to those atoms.", "The values leave out spin–orbit coupling.", "The remaining notes are on the crystal's structure and ground state.", "The gap of a halide in r²SCAN+rVV10 is typically 25 to 35% too narrow, by our tests."], "caution": "The crystal's structure or ground state is in some doubt; see the notes after the results.", "values": {"mean_charges_e": {"K": 0.87, "Li": 0.91, "Sn": 1.29, "Cl": -0.73}, "mean_basin_volumes_Å3": {"K": 21.4, "Li": 3.8, "Sn": 27.7, "Cl": 33.6}}, "structure": {"cell": {"a": 6.697, "b": 6.743, "c": 7.599, "alpha": 70.29, "beta": 71.36, "gamma": 64.98}, "sites": [["K", "1a", 0, 0, 0], ["Li", "1a", 0.5147, 0.4331, 0.5368], ["Sn", "1a", 0.1615, 0.2982, 0.2966], ["Sn", "1a", 0.7052, 0.8227, 0.6962], ["Cl", "1a", 0.2423, 0.6229, 0.3212], ["Cl", "1a", 0.4202, 0.1577, 0.8458], ["Cl", "1a", 0.3637, 0.7529, 0.6885], ["Cl", "1a", 0.6789, 0.1064, 0.373], ["Cl", "1a", 0.8434, 0.5844, 0.1308], ["Cl", "1a", 0.8862, 0.322, 0.6199]], "relaxed_in": "r²SCAN+rVV10", "starting_structure": "a calculated one from the Alexandria database"}, "ground_state": {"method": "r²SCAN+rVV10", "program": "our DFT code", "energy_above_hull_meV_per_atom": 51, "magnetic_order": "none"}, "notes_on_the_results": {"notes": ["The remaining notes are on the crystal's structure and ground state.", "The crystal's relaxation moved far from the starting structure."]}, "run_times": {"this_property": ["Our DFT code, r²SCAN+rVV10 single point with Bader charges (10 atoms, 150 k-points): 22 s on 16 vCPUs (Intel Xeon)."]}}